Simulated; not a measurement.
{"formula": "Li2SrNb2O7", "space_group": "I4/mmm", "property": "effective masses", "method": {"name": "r²SCAN without spin–orbit coupling or phonons, as the bare bands' conductivity masses, averaged over each edge's carriers at 300 K", "program": "The DFT code and BoltzTraP2 26.3.1", "known_error": "In our tests against HSE06 with spin–orbit coupling, r²SCAN's mean masses were 8% off for the electrons of 12 semiconductors and 13% off for the holes of nine, which were mostly too light."}, "notes": ["A carrier's mass is the harmonic mean over directions.", "The distance to the next band is the least at one k-point, among the states within 0.1 eV of the edge.", "Values are capped at 50 mₑ. A heavier mass is only rough, and the interpolation's noise can make it far too light.", "Coordinates of k are in the reciprocal axes of the conventional cell.", "The remaining notes are on the crystal's structure and ground state.", "A measured crystal that otherwise matches it is reported with a distortion to a lower symmetry, which the calculated one lacks.", "The gap in r²SCAN is typically 20 to 30% too narrow, by our tests."], "values": {"electron_mass_mₑ": 0.47, "electron_masses_by_direction_mₑ": {"in the ab plane": 0.31, "along c": "over 50"}, "electron_density_of_states_mass_mₑ": 1.2, "effective_density_of_conduction_states_at_300_K_per_cm3": 3.4e+19, "conduction_bottom_at": "Γ", "distance_to_the_next_conduction_band_eV": 0.07, "hole_mass_mₑ": 3.0, "hole_masses_by_direction_mₑ": {"in the ab plane": 2.3, "along c": 6.5}, "hole_density_of_states_mass_mₑ": 4.2, "effective_density_of_valence_states_at_300_K_per_cm3": 2.2e+20, "valence_top_at": "zone-boundary point k = (0.5, 0.5, 0)", "distance_to_the_next_valence_band_eV": 0.0}, "structure": {"cell": {"a": 3.959, "c": 18.013}, "sites": [["Li", "4d", 0, 0.5, 0.25], ["Sr", "2a", 0, 0, 0], ["Nb", "4e", 0, 0, 0.3837], ["O", "2b", 0, 0, 0.5], ["O", "4e", 0, 0, 0.2801], ["O", "8g", 0, 0.5, 0.1058]], "relaxed_in": "r²SCAN", "starting_structure": "a calculated one from the Materials Project"}, "ground_state": {"method": "r²SCAN", "program": "dft", "energy_above_hull_meV_per_atom": 11, "magnetic_order": "none"}, "notes_on_the_results": {"notes": ["Electrons, whose edge lies at Γ: 0.31 mₑ in the ab plane and 500 along c, with a harmonic mean of 0.47. Their density-of-states mass, with all bands and valleys, is 1.23 mₑ. At the edge's own wavevector, the next band lies 0.09 eV higher. Among the states within 0.1 eV of the edge, that vertical distance falls to about 0.07 eV."]}, "run_times": {"this_property": ["r²SCAN single point with band energies, 2 runs (12 atoms, 64 k-points): 8 s (bands at 60 k-points) and 14 s (bands at 132 k-points) on 4 vCPUs (AMD EPYC).", "r²SCAN single point with band energies, 4 runs (12 atoms, 64 k-points): from 8 s (bands at 235 k-points) to 10 s (bands at 320 k-points) on 16 vCPUs (AMD EPYC), summing to 38 s.", "BoltzTraP2, band interpolation and Boltzmann transport (12 atoms, 6 bands, 628 irreducible k-points): 37 s on 4 vCPUs (AMD EPYC).", "Together these used 14 vCPU-minutes."]}}